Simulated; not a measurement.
{"formula": "VMnIrAl", "space_group": "F-43m", "property": "band gap", "method": {"name": "HSE06, without phonons or spin–orbit coupling, but for the values that name the coupling", "program": "dft", "known_error": "In our tests on eight compounds of Cr, Fe, Co or Ni without moments, HSE06's gap was always wider than the measured one, by 0.5 to 2.3 eV, about as much as it lay above plain r²SCAN's."}, "notes": ["In our tests on eight semiconductors of Ru or Ir, HSE06's gaps were 0.3 eV wider than measured on average, and r²SCAN's were the nearer in six.", "The change that spin–orbit coupling makes to the gap is from HSE06 made self-consistent with it."], "values": {"band_gap_eV": 0.53, "gap_type": "indirect", "valence_top_at": "Γ", "conduction_bottom_at": "X", "least_direct_gap_eV": 0.98, "least_direct_gap_at": "X", "band_gap_with_spin_orbit_eV": 0.49, "least_direct_gap_with_spin_orbit_eV": 0.92}, "structure": {"cell": {"a": 5.878}, "sites": [["V", "4a", 0, 0, 0], ["Mn", "4c", 0.25, 0.25, 0.25], ["Ir", "4d", 0.75, 0.75, 0.75], ["Al", "4b", 0.5, 0.5, 0.5]], "relaxed_in": "r²SCAN", "starting_structure": "a calculated one from the Open Quantum Materials Database"}, "ground_state": {"method": "r²SCAN", "program": "dft", "energy_above_hull_meV_per_atom": 51, "band_gap_eV": 0.0, "band_gap_with_spin_orbit_eV": 0.0, "magnetic_order": "none"}, "notes_on_the_results": {"notes": ["The structure was relaxed as a metal's, since r²SCAN leaves it no gap."]}, "run_times": {"this_property": ["HSE06 single point with band energies, 2 runs (4 atoms, 7×7×7 k-mesh): 10 s (bands at 5 k-points) and 14 s (bands at 3 k-points) on 16 vCPUs (AMD EPYC).", "HSE06+SOC single point with band energies, 2 runs (4 atoms, 7×7×7 k-mesh): 85 s (bands at 2 k-points) and 89 s (bands at 3 k-points) on 16 vCPUs (AMD EPYC).", "Together these used 53 vCPU-minutes."]}}